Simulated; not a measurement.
{"formula": "Ti3NiPd3", "space_group": "C2/m", "property": "plasma frequency and Fermi velocity", "method": {"name": "r²SCAN", "program": "The DFT code and BoltzTraP2 26.3.1", "known_error": "In our tests on 28 metals, its plasma frequencies missed the measured ones by 13% in the median and were mostly too high, most of all in the magnets Fe and FeSn, at 1.7 and 2.6 times the measured."}, "notes": ["BoltzTraP2 interpolated the bands from 2037 irreducible k-points. The sums over the Fermi surface are at 300 K, without spin–orbit coupling. The plasma frequency is Drude's, unscreened. All electrons are taken to have one mean free path λ, which isn't calculated. Correlations that make electrons heavier are left out.", "These are the figures of the magnetic order that is given, and can change much with that order."], "caution": "The crystal's structure or ground state is in some doubt; see the notes after the results.", "values": {"plasma_frequency_eV": 2.23, "rms_fermi_velocity_1e5_m_per_s": 1.92, "resistivity_times_mean_free_path_1e-16_ohm_m2": 20.8, "lowest_plasma_frequency_eV": 2.05, "highest_plasma_frequency_eV": 2.48, "resistivity_times_mean_free_path_along_best_axis_1e-16_ohm_m2": 17.8, "resistivity_times_mean_free_path_along_worst_axis_1e-16_ohm_m2": 23.3, "spin_polarisation_of_current_percent": 1}, "structure": {"cell": {"a": 6.159, "b": 7.981, "c": 8.563, "beta": 92.62}, "sites": [["Ti", "4i", 0.1865, 0, 0.437], ["Ti", "8j", 0.1808, 0.1876, 0.766], ["Ni", "4i", 0.4894, 0, 0.7378], ["Pd", "4g", 0, 0.3253, 0], ["Pd", "4h", 0, 0.2944, 0.5], ["Pd", "4i", 0.1405, 0, 0.1246]], "relaxed_in": "r²SCAN", "starting_structure": "a calculated one from the Alexandria database"}, "ground_state": {"method": "r²SCAN", "program": "dft", "energy_above_hull_meV_per_atom": 91, "magnetic_order": "ferromagnetic", "kind_of_order_is_decided_in_this_method": false}, "notes_on_the_results": {"notes": ["The plasma frequency is 2.48 eV at 10° from a, 2.12 at 10° from the normal to the ab plane and 2.05 along b, with a root mean square of 2.23.", "The resistivity times λ is 17.8 × 10⁻¹⁶ Ω m² at 11° from a, 22.4 at 11° from the normal to the ab plane and 23.3 along b, with a harmonic mean of 20.8.", "The mean plasma frequency is 1.58 eV for the majority spin and 1.57 eV for the minority spin, which add in squares. In these sums the two spins have 0.36 and 0.41 states per eV and atom, with root-mean-square velocities of 1.98 and 1.86 × 10⁵ m/s. With one relaxation time, the current's spin polarisation is 1%, in favour of the majority spin.", "The remaining notes are on the crystal's structure and ground state.", "The magnetic order is undecided, since the lowest states are too close to rank with confidence. DFT often gives a metal weak moments that the real one lacks, so this one's may not be real."]}, "run_times": {"this_property": ["r²SCAN single point with band energies, 13 runs (14 atoms, 512 k-points, spin-polarised): from 54 s (bands at 339 k-points) to 2.8 min (bands at 320 k-points) on 16 vCPUs, summing to 21 min.", "BoltzTraP2, band interpolation and Boltzmann transport, 4 runs (14 atoms): from 5 s (17 bands, 113 irreducible k-points) to 21 s (18 bands, 2,037 irreducible k-points) on 4 vCPUs (Intel Xeon), summing to 39 s.", "Together these used 5.6 vCPU-hours."]}}